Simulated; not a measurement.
{"formula": "Ti5C4O", "space_group": "Immm", "property": "optical response and colour of a metal", "method": {"name": "r²SCAN", "program": "dft", "known_error": "In our tests on 21 metals, its reflectance near 633 nm missed the measured one by 4 percentage points in the median, but by 19 to 28 in copper, TiN and AuAl₂, and in an earlier test by 38 in VN."}, "notes": ["The spectrum is that of independent particles, without local fields or spin–orbit coupling. The free electrons' damping isn't calculated, but taken as 0.1 eV. The transitions between bands are smeared by 0.1 eV, and their lifetimes, which would smooth peaks and dips, are left out.", "A reflectance is a flat surface's at normal incidence, and the colour is that of its mirror reflection in daylight. They and ε are means over polarisations. The film is free-standing and has that mean ε, and the sunlight is AM1.5G. The sphere is far smaller than the wavelength, and a value for a range is a mean over photon energy. The dip is the lowest clear local minimum from 390 to 750 nm, and its place is only rough.", "The lowest plasmon is taken as the first energy at which ε₁ rises through zero with an ε₂ under 2, or under 5 if that zero is sharp. The strongest peak of energy loss can lie far higher. Over 8 eV ε₁ often grazes zero, so the plasmon can be many eV wide, and another zero could have counted. Its energy hasn't been tested against measurement."], "structure": {"cell": {"a": 3.054, "b": 4.308, "c": 15.296}, "sites": [["Ti", "2a", 0, 0, 0], ["Ti", "4i", 0, 0, 0.1993], ["Ti", "4i", 0, 0, 0.3927], ["C", "4j", 0.5, 0, 0.0981], ["C", "4j", 0.5, 0, 0.3019], ["O", "2d", 0.5, 0, 0.5]], "relaxed_in": "r²SCAN", "starting_structure": "a calculated one from the Alexandria database"}, "values": {"unscreened_plasma_energy_of_free_electrons_eV": 4.29, "least_unscreened_plasma_energy_over_polarisations_eV": 2.74, "polarisation_of_plasmon_and_onset": "along b", "lowest_plasmon_eV": 11.93, "interband_onset_eV": null, "reflectance_percent": {"450 nm": 43, "550 nm": 36, "633 nm": 33, "650 nm": 33}, "permittivity_at_633_nm": {"ε1": 6.3, "ε2": 8.4}, "dip_in_reflectance": {"wavelength_nm": 660, "reflectance_percent": 33}, "interband_ε2": {"0.5 eV": 36, "0.75 eV": 29, "1 eV": 19, "1.25 eV": 14, "1.5 eV": 9.8, "2 eV": 8.3, "3 eV": 15, "5 eV": 10}, "colour_CIELAB": {"L*": 67, "a*": -1, "b*": -7, "C*": 7}, "sunlight_absorbed_by_an_opaque_piece_percent": 51, "daylight_through_a_10_nm_film_percent": 39, "width_of_hyperbolic_range_eV": 0.0, "absorption_of_a_small_sphere_in_water_um2_per_um3": {"400 to 700 nm": 11, "700 to 1350 nm": 10}, "mean_interband_ε2_from_800_to_2500_nm": 21}, "ground_state": {"method": "r²SCAN", "program": "dft", "energy_above_hull_meV_per_atom": 9, "magnetic_order": "none"}, "notes_on_the_results": {"notes": ["The free electrons' plasma energy is 4.29 eV (4.2 along a, 5.5 along b and 2.7 along c). The plasmon is given for light polarised along b, where the crystal conducts best. That polarisation's ε₁ first rises through zero at 1.55 eV, but with an ε₂ of 6.1 that is too damped to count as a plasmon. The lowest zero that is sharp, or has little loss, is the plasmon at 11.93 eV.", "Up to 8 eV, the mean ε₂ of the transitions between bands has a local peak of 16 at 3.2 eV. For light polarised along b, the ε₂ of the transitions between bands is already over 1 at 0.3 eV, the lowest energy that is looked at, so no onset is given. A clear window, in which it stays under 1 just above the plasmon, is looked for only where the plasmon lies under 5 eV.", "At 633 nm, depending on the polarisation, it reflects 34% along a, 28% along b and 37% along c, a contrast of 9 points.", "Between 0.5 and 5 eV, a small sphere of it in water absorbs with its most prominent peak at 1.47 eV, where its cross-section for each volume is 16 μm² per μm³ and ε is −1.8 + 6.4i for the polarisation that absorbs most. By 5 eV that cross-section has risen further, to 43. The sphere's plasmon needs ε₁ near −3.5 and a small ε₂.", "From 5.24 eV to 5.53 eV, ε₁ is negative for one polarisation and positive for another, and that is the widest of several such stretches. But to count as hyperbolic it has to be larger in size than ε₂ in both, and no such range is 0.05 eV wide. Within that stretch it comes nearest at 5.33 eV, where ε is 0.31 + 11i along a, −0.47 + 10i along b and 0.46 + 10i along c."]}, "run_times": {"this_property": ["r²SCAN single point with independent-particle optics (10 atoms, 560 k-points, 60 empty bands): 50 min on 4 vCPUs (AMD EPYC)."]}}